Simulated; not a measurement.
{"formula": "Y4RuAu3", "space_group": "P4/mmm", "property": "relaxed structure and formation energy", "method": {"name": "r²SCAN", "program": "our DFT code", "known_error": "On alloys and other crystals with few anions or none in our tests, it missed measured formation enthalpies by 0.05 eV per atom and volumes by 1.5% on average. Its competing phases and elements may have used any of our builds. Put on one zero, their energies agreed within 0.13 meV per atom in nine of ten, but about one magnetic run in fifty ended in another state."}, "notes": ["A learned potential took the relaxation's first steps, and DFT finished it. No distortion of lower symmetry was looked for, except any that an order of spins or orbitals brings, so the crystal may be unstable against one.", "The values with spin–orbit coupling rest on a further run, with no atom moved. All the others leave it out. In our tests on six compounds, our DFT code and VASP differed by 0.01 eV per atom on average in the coupling's effect on the formation energy.", "The hull is built from a list of measured and predicted phases of these elements, in the same method. Most of those were relaxed by a learned potential and then loosely by DFT, which in a few left the potential's cell as it was.", "In our tests the cohesive energies of 22 transition metals missed by 0.4 eV per atom on average, and a compound carries its elements' errors in proportion.", "The states at the Fermi level are averaged over about 0.1 eV.", "A label such as Y1 counts that element's sites, in the structure's order.", "The formation energy is relative to hcp Y (ferromagnetic in r²SCAN, unlike the real metal; the moments lower that metal by about 40 meV per Y atom), hcp Ru and fcc Au.", "Our list of phases has no other structure of this formula, so none was compared."], "values": {"formation_energy_eV_per_atom": -0.784, "energy_above_hull_meV_per_atom": 30, "cohesive_energy_eV_per_atom": 4.91, "band_gap_eV": 0.0, "states_at_fermi_level_per_eV_per_atom": 0.59, "unenhanced_sommerfeld_coefficient_mJ_per_K2_per_mol_of_atoms": 1.39, "density_g_per_cm3": 9.83, "volume_Å3_per_atom": 22.13, "magnetic_order": "none", "formation_energy_with_spin_orbit_eV_per_atom": -0.806, "band_gap_with_spin_orbit_eV": 0.0, "states_at_fermi_level_with_spin_orbit_per_eV_per_atom": 0.57, "dimensions_of_bonding": 3, "is_polar": false, "nearest_neighbours_Å": {"Y–Ru": 2.98, "Y–Au": 3.08}, "neighbours": {"Y1": "4 Ru at 2.98 Å, 4 Au at 3.11 Å and 6 Y (1 at 3.28, 4 at 3.52 and 1 at 3.67 Å)", "Y2": "8 Au (4 at 3.08 and 4 at 3.09 Å) and 6 Y (4 at 3.52, 1 at 3.66 and 1 at 3.67 Å)", "Ru": "8 Y at 2.98 Å and 2 Au at 3.50 Å", "Au1": "8 Y at 3.09 Å and 4 Au at 3.52 Å", "Au2": "8 Y (4 at 3.08 and 4 at 3.11 Å), 1 Ru at 3.50 Å and 4 Au at 3.52 Å"}, "shortest_distances_of_other_pairs_Å": {"Ru–Ru": 3.52}, "lowest_mixture_of_other_formulas": [{"formula": "YAu", "space_group": "Cmcm", "share_of_atoms": 0.5, "formation_energy_eV_per_atom": -0.957, "structure_is_from": "the Materials Project"}, {"formula": "Y2RuAu", "space_group": "P4/mmm", "share_of_atoms": 0.5, "formation_energy_eV_per_atom": -0.671, "structure_is_from": "Alexandria"}], "energy_above_that_mixture_meV_per_atom": 30}, "structure": {"cell": {"a": 3.52, "c": 14.285}, "sites": [["Y", "2g", 0, 0, 0.1149], ["Y", "2g", 0, 0, 0.3718], ["Ru", "1c", 0.5, 0.5, 0], ["Au", "1d", 0.5, 0.5, 0.5], ["Au", "2h", 0.5, 0.5, 0.2449]], "relaxed_in": "r²SCAN", "before_relaxation": {"source": "a calculated one from the Alexandria database", "space_group": "P4/mmm", "cell": {"a": 3.53, "c": 14.474}, "sites": [["Y", "2g", 0, 0, 0.1148], ["Y", "2g", 0, 0, 0.3712], ["Ru", "1c", 0.5, 0.5, 0], ["Au", "1d", 0.5, 0.5, 0.5], ["Au", "2h", 0.5, 0.5, 0.2457]]}}, "notes_on_the_results": {"notes": ["No lower state came from starting with parallel spins."]}, "run_times": {"relaxation_and_ground_state": ["The learned potential PET-MAD, first guess at the structure, which DFT may not use (8 atoms): 14 s on 4 vCPUs (Intel Xeon).", "Our DFT code, r²SCAN single point, 5 runs (8 atoms): from 8 s (196 k-points, light settings) to 15 s (196 k-points, spin-polarised, light settings) on 4 vCPUs (AMD EPYC), summing to 62 s.", "Our DFT code, r²SCAN relaxation (8 atoms, 256 k-points, 5 steps): 24 s on 4 vCPUs (AMD EPYC).", "Our DFT code, r²SCAN single point with band energies (8 atoms, 256 k-points, bands at 141 k-points): 6 s on 16 vCPUs (AMD EPYC).", "Our DFT code, r²SCAN single point with density of states (8 atoms, 98 k-points, 784-point k-mesh for the density of states): 19 s on 4 vCPUs (AMD EPYC).", "Our DFT code, r²SCAN+SOC single point with density of states (8 atoms, 98 k-points, 784-point k-mesh for the density of states): 18 s on 16 vCPUs (AMD EPYC).", "Together these used 14 vCPU-minutes."]}}